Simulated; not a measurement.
{"formula": "C16H14CaN2O4", "space_group": "C2/c", "property": "surface energy and band edges", "of": {"face": "(0 1 0)", "terminations": ["2 O, with 2 H at 0.41 Å and 2 H at 0.61 Å beneath it as cut", "2 H, with 2 H at 0.43 Å and C2N2 at 0.97 Å beneath it as cut"]}, "method": {"name": "r²SCAN+rVV10 on a slab, with HSE06 for the band edges that are marked so", "program": "dft", "known_error": "In our tests on ten faces, ionisation energies were on average 0.4 eV off in HSE06 and 0.8 in r²SCAN, and up to 1.1 and 1.7 too low (MgO), and seven faces' affinities 0.3 and 0.4 eV off on average, and up to 0.9 and 1.2; the surface energy is untested."}, "notes": ["The band edges are the crystal's own, and leave out the face's states in the gap, which either side may hold.", "Layers, chains or molecules can stay where the learned potential left them, with forces under the limit, so the outer atoms' moves are unsure.", "The cut breaks 2.9 Ca–N (2.50 Å) bonds per nm², for the two new faces together.", "The slab's two sides differ, so its energy and stress are their means, and any pair of numbers is in the order of the terminations.", "The slab is bare and stoichiometric. A learned potential (PET-OMat) chose its cut and starting positions, from which r²SCAN+rVV10 relaxed it, with its middle held. A reconstruction may have been missed.", "The remaining notes are on the crystal's structure and ground state.", "The gap in r²SCAN+rVV10 is typically 20 to 30% too narrow, by our tests."], "values": {"mean_surface_energy_J_per_m2": 0.24, "ionisation_energy_eV": [6.54, 5.92], "electron_affinity_eV": [3.58, 2.96], "ionisation_energy_hse06_eV": [6.85, 6.21], "electron_affinity_hse06_eV": [3.23, 2.59], "filled_surface_states_above_valence_top_eV": 0.11, "mean_tensile_surface_stress_averaged_over_directions_N_per_m": 0.1, "outer_atoms_move_out_from_slab_middle_A": [{"O": 0.19}, {"H": 0.01}]}, "structure": {"cell": {"a": 10.418, "b": 20.745, "c": 6.738, "beta": 104.48}, "sites": [["Ca", "4e", 0, 0.0517, 0.25], ["C", "8f", 0.0328, 0.2101, 0.3576], ["C", "8f", 0.0353, 0.3286, 0.3497], ["C", "8f", 0.07, 0.2695, 0.4586], ["C", "8f", 0.121, 0.1529, 0.6515], ["C", "8f", 0.1412, 0.2677, 0.6658], ["C", "8f", 0.1488, 0.4587, 0.9953], ["C", "8f", 0.1674, 0.209, 0.7621], ["C", "8f", 0.2286, 0.0509, 0.0821], ["O", "8f", 0.1236, 0.0208, 0.9905], ["O", "8f", 0.2316, 0.0869, 0.2319], ["N", "8f", 0.0569, 0.1529, 0.4557], ["H", "8f", 0.0667, 0.3731, 0.432], ["H", "8f", 0.0647, 0.4326, 0.9016], ["H", "8f", 0.1269, 0.4899, 0.4968], ["H", "8f", 0.1353, 0.106, 0.7254], ["H", "8f", 0.1744, 0.313, 0.7427], ["H", "8f", 0.1671, 0.4423, 0.1541], ["H", "8f", 0.2212, 0.2046, 0.9212]], "relaxed_in": "r²SCAN+rVV10", "starting_structure": "a measured one from the Crystallography Open Database", "slab": {"atoms": 222, "thickness_A": 31.1, "surface_cell": {"a": 6.74, "b": 10.42, "gamma": 104.5}}}, "ground_state": {"method": "r²SCAN+rVV10", "program": "dft", "energy_above_hull_meV_per_atom": 146, "magnetic_order": "none"}, "run_times": {"this_property": ["The learned potential PET-OMat, first guess at the structure, which DFT may not use (74 atoms): 34 s on 4 vCPUs (AMD EPYC).", "The learned potential PET-OMat, screening and relaxations of candidate slabs, 6 runs: from 8 s (at most 128 atoms) to 18 min (at most 200 atoms, 6 faces) on 16 vCPUs, summing to 37 min.", "r²SCAN+rVV10 relaxation in a fixed cell, 8 runs (cell with vacuum): from 1.7 min (148 atoms, 6 k-points, 12 steps) to 7.4 min (222 atoms, 4 k-points, 18 steps) on 16 vCPUs (Intel Xeon), summing to 31 min.", "r²SCAN+rVV10 single point, 15 runs: from 11 s (74 atoms, 18 k-points) to 75 s (148 atoms, 4 k-points, cell with vacuum) on 16 vCPUs, summing to 10 min.", "r²SCAN+rVV10 single point with band energies, 6 runs: from 9 s (74 atoms, 12 k-points, bands at 1 k-point) to 2.1 min (222 atoms, 4 k-points, bands at 14 k-points, cell with vacuum) on 16 vCPUs, summing to 7.3 min.", "HSE06 single point (74 atoms, 20 k-points): 38 s on 32 vCPUs (Intel Xeon).", "HSE06 single point, 3 runs (148 atoms, 4 k-points, cell with vacuum): 1.7 to 4.7 min each on 16 vCPUs (Intel Xeon), summing to 11 min.", "Together these used 26 vCPU-hours.", "These runs were for 4 cuts of its faces together."]}}